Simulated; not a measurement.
{"formula": "Zn", "space_group": "P6_3/mmc", "property": "sound speeds, the Debye temperature, and rough estimates of the thermal conductivity", "method": {"name": "Christoffel's equation for sound, starting from the crystal as relaxed in BLYP", "program": "dft", "run_in": "BLYP", "by_quantity": ["Debye temperature, longitudinal speed of sound, transverse speed of sound: BLYP, from the elastic constants"], "in_general": "The elastic constants, from strained cells in the ground state's own method, give the speeds and the Debye temperature. Cahill's model gives the conductivity of a glass, and Slack's formula a rough one for the crystal, with no scattering calculated and the anharmonicity guessed from Poisson's ratio. In our test on 51 measured crystals, with r²SCAN's elastic constants, Slack's was typically off by a factor of 2.6, either way. The ground state's own program gives the stresses. Our own scripts fit the elastic constants to them, and apply the published formulas.", "caveats": ["BLYP has no long-range dispersion forces, so any speed that rests on contacts between neutral layers, chains or molecules is unsure."]}, "notes": ["BLYP has no long-range dispersion forces, so any speed that rests on contacts between neutral layers, chains or molecules is unsure."], "structure": {"cell": {"a": 2.636, "c": 5.999}, "sites": [["Zn", "2c", "1/3", "2/3", 0.25]], "relaxed_in": "BLYP", "starting_structure": "a measured one from the Crystallography Open Database"}, "values": {"longitudinal_sound_speed_of_a_polycrystal_in_km/s": 3.22, "shear_sound_speed_of_a_polycrystal_in_km/s": 1.85, "Debye_mean_of_the_sound_speeds_in_km/s": 1.74, "highest_sound_speed_in_any_direction_in_km/s": 4.74, "lowest_sound_speed_in_any_direction_in_km/s": 1.19, "acoustic_impedance_of_a_polycrystal_in_MRayl": 19.4, "Debye_temperature_from_the_elastic_constants_in_K": 198, "least_lattice_thermal_conductivity_at_300_K_by_Cahill's_model_in_W/(m_K)": 0.54, "lattice_thermal_conductivity_at_300_K_by_Slack's_formula_in_W/(m_K)": null}, "notes_on_the_results": {"notes": ["Sound, from the elastic constants by the DFT code's BLYP: in a polycrystal 3.22 km/s lengthwise and 1.85 in shear, from a bulk modulus of 34.8 GPa, a shear modulus of 20.6 GPa and a density of 6.01 g/cm³. Its acoustic impedance is 19.4 MRayl.", "The three waves' speeds in km/s are 4.74, 2.82 and 1.19 along a; 1.90, 1.19 and 1.19 along c. Over all directions they range from 1.19 to 4.74.", "Debye temperature: 198 K, from a mean speed of 1.74 km/s, which is over the single crystal's directions and weights the slowest waves most.", "Cahill's model gives 0.54 W/(m K) at 300 K for the conductivity that its lattice would have as a glass, which is roughly the least that it could have.", "In BLYP it is a metal, whose electrons carry and scatter heat, so Slack's estimate is left out."]}, "run_times": {"this_calculation": ["BLYP relaxation in a fixed cell for the elastic constants, 2 runs (2 atoms, 13,454 k-points, 1 step): 8 s each on 4 vCPUs (Intel Xeon).", "BLYP relaxation in a fixed cell for the elastic constants, 2 runs (2 atoms, 13,454 k-points, 3 steps): 13 to 14 s each on 16 vCPUs (AMD EPYC).", "Together these used 8.3 vCPU-minutes."]}}